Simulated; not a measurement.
{"formula": "C10H10LiNO3", "space_group": "C2", "property": "effective masses", "method": {"name": "r²SCAN+rVV10 without spin–orbit coupling or phonons, as the bare bands' conductivity masses, averaged over each edge's carriers at 300 K", "program": "The DFT code and BoltzTraP2 26.3.1"}, "notes": ["The layers lie in the ab plane.", "A carrier's mass is the harmonic mean over directions.", "The distance to the next band is the least at one k-point, among the states within 0.1 eV of the edge.", "A density-of-states mass gives the effective density of states at 300 K, and can lie under the conductivity mass where a band isn't parabolic.", "Values are capped at 50 mₑ. A heavier mass is only rough, and the interpolation's noise can make it far too light.", "Coordinates of k are in the reciprocal axes of the conventional cell.", "The remaining notes are on the crystal's structure and ground state.", "The gap in r²SCAN+rVV10 is typically 20 to 30% too narrow, by our tests."], "caution": "Some of these results are doubtful; see the notes after them.", "values": {"electron_mass_mₑ": 4.2, "electron_masses_by_direction_mₑ": {"along b": 1.4, "at 6° from a": "over 50", "at 6° from the normal to the ab plane": "over 50"}, "electron_mass_within_layers_mₑ": 2.8, "electron_density_of_states_mass_mₑ": 9.1, "effective_density_of_conduction_states_at_300_K_per_cm3": 6.9e+20, "conduction_bottom_at": "zone-boundary point k = (1, 0, −0.5)", "distance_to_the_next_conduction_band_eV": 0.0, "hole_mass_mₑ": 8.6, "hole_masses_by_direction_mₑ": {"along b": 4.8, "at 6° from [101]": 10, "at 3° from [10−1]": 25}, "hole_mass_within_layers_mₑ": 7.6, "hole_density_of_states_mass_mₑ": 5.3, "effective_density_of_valence_states_at_300_K_per_cm3": 3e+20, "valence_top_at": "zone-boundary point k = (0, 0, 0.5)", "distance_to_the_next_valence_band_eV": 0.09}, "structure": {"cell": {"a": 14.362, "b": 5.045, "c": 13.557, "beta": 112.73}, "sites": [["Li", "4c", 0.1913, 0.0058, 0.01], ["C", "4c", 0.0045, 0.2224, 0.7492], ["C", "4c", 0.0043, 0.3752, 0.1583], ["C", "4c", 0.0959, 0.5121, 0.9105], ["C", "4c", 0.127, 0.7083, 0.626], ["C", "4c", 0.1297, 0.524, 0.549], ["C", "4c", 0.154, 0.6041, 0.2873], ["C", "4c", 0.1943, 0.6949, 0.7305], ["C", "4c", 0.2018, 0.3278, 0.5792], ["C", "4c", 0.2271, 0.8093, 0.3145], ["C", "4c", 0.2297, 0.9953, 0.2347], ["O", "4c", 0.0952, 0.7571, 0.9217], ["O", "4c", 0.166, 0.9824, 0.138], ["O", "4c", 0.1716, 0.3619, 0.9506], ["N", "4c", 0.0844, 0.5733, 0.1921], ["H", "4c", 0.0219, 0.2341, 0.1064], ["H", "4c", 0.0239, 0.3532, 0.6958], ["H", "4c", 0.0637, 0.0756, 0.7824], ["H", "4c", 0.0652, 0.1162, 0.2963], ["H", "4c", 0.0709, 0.8655, 0.6022], ["H", "4c", 0.075, 0.5366, 0.4675], ["H", "4c", 0.0871, 0.7145, 0.1378], ["H", "4c", 0.1556, 0.4659, 0.3493], ["H", "4c", 0.1926, 0.8372, 0.7898], ["H", "4c", 0.2055, 0.1828, 0.5214]], "relaxed_in": "r²SCAN+rVV10", "starting_structure": "a measured one from the Crystallography Open Database"}, "ground_state": {"method": "r²SCAN+rVV10", "program": "dft", "energy_above_hull_meV_per_atom": 158, "magnetic_order": "none"}, "notes_on_the_results": {"notes": ["Electrons, whose edge lies at the zone-boundary point k = (1, 0, −0.5): 1.44 mₑ along b, 120 at 6° from a and 360 at 6° from the normal to the ab plane, with a harmonic mean of 4.25. Within the layers the mass runs from 1.44 mₑ along b to 120 along a, with a harmonic mean of 2.84, or 2.80 with the heavier counted as 50. Their density-of-states mass, with all bands and valleys, is 9.12 mₑ. At the edge's own wavevector, the next band lies 0.02 eV higher. Among the states within 0.1 eV of the edge, that vertical distance falls to zero.", "The remaining notes are on the crystal's structure and ground state.", "Its volume ends 5% smaller than in the measured structure from which it began. The calculation leaves out thermal and zero-point expansion."], "on_the_method": {"known_error": "We have no test on bands as narrow as its electrons' and holes', whose masses depend strongly on the functional, and whose real carriers often hop as small polarons."}}, "run_times": {"this_property": ["r²SCAN+rVV10 single point with band energies, 5 runs (50 atoms, 25 k-points): from 16 s (bands at 40 k-points) to 93 s (bands at 320 k-points) on 16 vCPUs (AMD EPYC), summing to 4.8 min.", "BoltzTraP2, band interpolation and Boltzmann transport (50 atoms, 4 bands, 400 irreducible k-points): 4 s on 4 vCPUs (AMD EPYC).", "Together these used 77 vCPU-minutes."]}}